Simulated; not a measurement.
{"formula": "C6H20N3O8P", "space_group": "P2_1", "property": "effective masses", "method": {"name": "r²SCAN+rVV10 without spin–orbit coupling or phonons, as the bare bands' conductivity masses, averaged over each edge's carriers at 300 K", "program": "The DFT code and BoltzTraP2 26.3.1"}, "notes": ["A carrier's mass is the harmonic mean over directions.", "The distance to the next band is the least at one k-point, among the states within 0.1 eV of the edge.", "A density-of-states mass gives the effective density of states at 300 K, and can lie under the conductivity mass where a band isn't parabolic.", "Values are capped at 50 mₑ. A heavier mass is only rough, and the interpolation's noise can make it far too light.", "Coordinates of k are in the reciprocal axes of the conventional cell.", "The remaining notes are on the crystal's structure and ground state.", "In a crystal of molecules, the gap in r²SCAN+rVV10 was typically 35 to 45% narrower than by G₀W₀ in our tests."], "caution": "Some of these results are doubtful; see the notes after them.", "structure": {"cell": {"a": 9.177, "b": 7.524, "c": 9.277, "beta": 104.66}, "sites": [["C", "2a", 0.0142, 0, 0.4259], ["C", "2a", 0.0485, 0.0084, 0.291], ["C", "2a", 0.041, 0.4769, 0.864], ["C", "2a", 0.2098, 0.4689, 0.8778], ["C", "2a", 0.2522, 0.0777, 0.4671], ["C", "2a", 0.2774, 0.6424, 0.8429], ["H", "2a", 0.0041, 0.3516, 0.9037], ["H", "2a", 0.0175, 0.5821, 0.9365], ["H", "2a", 0.0537, 0.56, 0.2215], ["H", "2a", 0.0903, 0.4717, 0.5457], ["H", "2a", 0.1498, 0.0465, 0.6497], ["H", "2a", 0.2129, 0.5609, 0.3387], ["H", "2a", 0.2178, 0.69, 0.7322], ["H", "2a", 0.2348, 0.3659, 0.8045], ["H", "2a", 0.2554, 0.0681, 0.2384], ["H", "2a", 0.2399, 0.4864, 0.1103], ["H", "2a", 0.2815, 0.2823, 0.0514], ["H", "2a", 0.3654, 0.1171, 0.5222], ["H", "2a", 0.3962, 0.6227, 0.8452], ["H", "2a", 0.401, 0.4503, 0.0594], ["H", "2a", 0.3881, 0.4421, 0.6034], ["H", "2a", 0.402, 0.6389, 0.557], ["H", "2a", 0.4321, 0.8641, 0.1968], ["H", "2a", 0.4416, 0.3969, 0.4062], ["H", "2a", 0.4644, 0.195, 0.7875], ["H", "2a", 0.4704, 0.8728, 0.7171], ["P", "2a", 0.2815, 0.9757, 0.923], ["O", "2a", 0.1381, 0.0394, 0.8138], ["O", "2a", 0.1613, 0.5857, 0.2356], ["O", "2a", 0.2656, 0.7669, 0.9553], ["O", "2a", 0.3089, 0.0566, 0.0773], ["O", "2a", 0.3494, 0.5266, 0.5213], ["O", "2a", 0.4156, 0.9961, 0.8543], ["O", "2a", 0.4879, 0.2999, 0.7341], ["O", "2a", 0.4838, 0.3073, 0.3517], ["N", "2a", 0.1426, 0.0437, 0.5331], ["N", "2a", 0.1975, 0.0575, 0.3208], ["N", "2a", 0.2866, 0.4187, 0.0334]], "relaxed_in": "r²SCAN+rVV10", "starting_structure": "a measured one from the Crystallography Open Database"}, "values": {"electron_mass_mₑ": 27, "electron_masses_by_direction_mₑ": {"along b": 12, "at 2° from c": 40, "at 2° from the normal to the bc plane": "over 50"}, "electron_density_of_states_mass_mₑ": 13, "effective_density_of_conduction_states_at_300_K_per_cm3": 1.2e+21, "conduction_bottom_at": "zone-boundary point k = (0.5, 0, −0.5)", "distance_to_the_next_conduction_band_eV": 0.0, "hole_mass_mₑ": 50, "hole_masses_by_direction_mₑ": {"along b": 33, "at 9° from a": 47, "at 9° from the normal to the ab plane": "over 50"}, "hole_density_of_states_mass_mₑ": 17, "effective_density_of_valence_states_at_300_K_per_cm3": 1.7e+21, "valence_top_at": "Γ", "distance_to_the_next_valence_band_eV": 0.0}, "ground_state": {"method": "r²SCAN+rVV10", "program": "dft", "energy_above_hull_meV_per_atom": 103, "magnetic_order": "none"}, "notes_on_the_results": {"notes": ["Electrons, whose edge lies at the zone-boundary point k = (0.5, 0, −0.5): 12.0 mₑ along b, 39.6 at 2° from c and 290 at 2° from the normal to the bc plane, with a harmonic mean of 26.7. Their density-of-states mass, with all bands and valleys, is 13.1 mₑ. At the edge's own wavevector, the next band lies 0.18 eV higher. Among the states within 0.1 eV of the edge, that vertical distance falls to zero.", "Holes, whose edge lies at Γ: 32.6 mₑ along b, 46.7 at 9° from a and 120 at 9° from the normal to the ab plane, with a harmonic mean of 49.8. Their density-of-states mass, with all bands and valleys, is 16.7 mₑ. At the edge's own wavevector, the next band lies 0.08 eV lower. Among the states within 0.1 eV of the edge, that vertical distance falls to zero.", "A check of the slopes at some points suggests that the interpolation makes the electrons about 11% too light."], "on_the_method": {"known_error": "We have no test on crystals of molecules or on bands as narrow as its electrons' and holes', whose masses depend strongly on the functional, and whose real carriers often hop as small polarons."}}, "run_times": {"this_property": ["r²SCAN+rVV10 single point with band energies, 5 runs (76 atoms, 18 k-points): from 9 s (bands at 1 k-point) to 3.8 min (bands at 320 k-points) on 16 vCPUs, summing to 7.1 min.", "BoltzTraP2, band interpolation and Boltzmann transport (76 atoms, 8 bands, 100 irreducible k-points): 4 s on 4 vCPUs (AMD EPYC).", "Together these used 1.9 vCPU-hours."]}}